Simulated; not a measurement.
{"series": "Core levels after adsorption of light diatomic gases on bare RuAl(110)", "what_changes": "the molecule", "about": "These values are gathered from the members' own records, and the series may have further members that aren't given here. A pair of members is compared in the methods that have both. The methods disagree on it if two put it in opposite orders, each by more than any stated margin, and it's otherwise too close to tell if one is within that margin. Signs are counted likewise. A percentage is null where the mean size is within the margin. Agreement between methods doesn't show that they're right.", "quantities": [{"quantity": "shift from the substrate's own line, of a surface atom that the species has changed, in eV", "methods_and_checks": ["Plane-wave PAW DFT in VASP 6.6.1, as the difference of total energies with and without a core hole, corrected on a surface for the hole's periodic images. Each functional takes the same structure, which r²SCAN+rVV10 in our DFT code relaxed, mostly from a learned potential's proposal. Each element's binding energies are tied to one measured line, so the functionals' agreement on their size shows little, and it's their changes between members that test them. The runs have a frozen core, and on our test molecules r²SCAN's 2p shifts of Al, Si, P and S were on average 6 to 7% larger than all-electron PySCF's, by up to 0.6 eV, and some metals' were off by as large a share or more. A small shift whose initial- and final-state parts nearly cancel can be off by a larger one. A member with unlike atoms of an element gives the sort that its note names. Unless the quantity names an element, that atom can be of another element from one member to the next, as the one that binds comes first. Outside metals each face has its own zero, its vacuum level, so a change of binding energy between faces includes that of their potentials, and spectra wouldn't show it as it stands. Members can differ in their site and coverage, and their own records have the known errors."], "members": [{"member": "H2", "note": "3d5/2 of surface Ru bonded to 2 H, 6 Al and 4 Ru; its own record has a doubt; its sort is unchecked against measurements", "r²SCAN": 0.37, "RPBE": 0.34, "PBEsol": 0.31}, {"member": "N2", "note": "3d5/2 of surface Ru bonded to 6 Al and 4 Ru, and to N of the species; its sort is unchecked against measurements", "r²SCAN": 0.43, "RPBE": 0.41, "PBEsol": 0.41}, {"member": "CO", "note": "3d5/2 of surface Ru bonded to 6 Al and 4 Ru, and to C of the species; its sort is unchecked against measurements", "r²SCAN": 0.59, "RPBE": 0.55, "PBEsol": 0.52}, {"member": "NO", "note": "3d5/2 of surface Ru bonded to 6 Al and 4 Ru, and to N of the species; its sort is unchecked against measurements", "r²SCAN": 1.27, "RPBE": 1.17, "PBEsol": 1.15}, {"member": "O2", "note": "3d5/2 of surface Ru bonded to 6 Al and 4 Ru, and to O of the species; its sort is unchecked against measurements", "r²SCAN": 0.62, "RPBE": 0.57, "PBEsol": 0.57}], "agreement": {"margin": 0.1, "all methods": {"on_each_member's_sign": {"agree": 5, "disagree": 0}, "on_each_pair's_order": {"agree": 8, "disagree": 0, "too_close_to_tell": 2}}, "RPBE against r²SCAN": {"on_each_member's_sign": {"agree": 5, "disagree": 0}, "on_each_pair's_order": {"agree": 8, "disagree": 0, "too_close_to_tell": 2}, "mean_difference": -0.048, "mean_absolute_difference_as_percent_of_the_mean_size": 7.3, "mean_absolute_difference_in_changes_between_members_as_percent_of_their_mean_size": 9.0}, "PBEsol against r²SCAN": {"on_each_member's_sign": {"agree": 5, "disagree": 0}, "on_each_pair's_order": {"agree": 8, "disagree": 0, "too_close_to_tell": 2}, "mean_difference": -0.064, "mean_absolute_difference_as_percent_of_the_mean_size": 9.8, "mean_absolute_difference_in_changes_between_members_as_percent_of_their_mean_size": 11.1}}}, {"quantity": "N 1s binding energy from the Fermi level, in eV", "methods_and_checks": ["Plane-wave PAW DFT in VASP 6.6.1, as the difference of total energies with and without a core hole, corrected on a surface for the hole's periodic images. Each functional takes the same structure, which r²SCAN+rVV10 in our DFT code relaxed, mostly from a learned potential's proposal. Each element's binding energies are tied to one measured line, so the functionals' agreement on their size shows little, and it's their changes between members that test them. The runs have a frozen core, and on our test molecules r²SCAN's 2p shifts of Al, Si, P and S were on average 6 to 7% larger than all-electron PySCF's, by up to 0.6 eV, and some metals' were off by as large a share or more. A small shift whose initial- and final-state parts nearly cancel can be off by a larger one. A member with unlike atoms of an element gives the sort that its note names. Unless the quantity names an element, that atom can be of another element from one member to the next, as the one that binds comes first. Outside metals each face has its own zero, its vacuum level, so a change of binding energy between faces includes that of their potentials, and spectra wouldn't show it as it stands. Members can differ in their site and coverage, and their own records have the known errors."], "members": [{"member": "N2", "note": "1s of N in N2, bonded to N, and to Ru of the surface; its sort is unchecked against measurements", "r²SCAN": 400.3, "RPBE": 400.11, "PBEsol": 400.29}, {"member": "NO", "note": "1s of N in NO, bonded to O, and to Ru of the surface; its sort is unchecked against measurements", "r²SCAN": 400.37, "RPBE": 400.24, "PBEsol": 400.44}], "agreement": {"margin": 0.1, "all methods": {"on_each_member's_sign": {"agree": 2, "disagree": 0}, "on_each_pair's_order": {"agree": 0, "disagree": 0, "too_close_to_tell": 1}}, "RPBE against r²SCAN": {"on_each_member's_sign": {"agree": 2, "disagree": 0}, "on_each_pair's_order": {"agree": 0, "disagree": 0, "too_close_to_tell": 1}, "mean_difference": -0.16, "mean_absolute_difference_as_percent_of_the_mean_size": 0.0, "mean_absolute_difference_in_changes_between_members_as_percent_of_their_mean_size": null}, "PBEsol against r²SCAN": {"on_each_member's_sign": {"agree": 2, "disagree": 0}, "on_each_pair's_order": {"agree": 0, "disagree": 0, "too_close_to_tell": 1}, "mean_difference": 0.03, "mean_absolute_difference_as_percent_of_the_mean_size": 0.0, "mean_absolute_difference_in_changes_between_members_as_percent_of_their_mean_size": null}}}, {"quantity": "shift of the named atom's line from the free molecule's, in eV", "methods_and_checks": ["Plane-wave PAW DFT in VASP 6.6.1, as the difference of total energies with and without a core hole, corrected on a surface for the hole's periodic images. Each functional takes the same structure, which r²SCAN+rVV10 in our DFT code relaxed, mostly from a learned potential's proposal. Each element's binding energies are tied to one measured line, so the functionals' agreement on their size shows little, and it's their changes between members that test them. The runs have a frozen core, and on our test molecules r²SCAN's 2p shifts of Al, Si, P and S were on average 6 to 7% larger than all-electron PySCF's, by up to 0.6 eV, and some metals' were off by as large a share or more. A small shift whose initial- and final-state parts nearly cancel can be off by a larger one. A member with unlike atoms of an element gives the sort that its note names. Unless the quantity names an element, that atom can be of another element from one member to the next, as the one that binds comes first. Outside metals each face has its own zero, its vacuum level, so a change of binding energy between faces includes that of their potentials, and spectra wouldn't show it as it stands. Members can differ in their site and coverage, and their own records have the known errors."], "members": [{"member": "N2", "note": "1s of N in N2, bonded to N, and to Ru of the surface; counted from free N2's N bonded to N; its sort is unchecked against measurements", "r²SCAN": -4.83, "RPBE": -4.98, "PBEsol": -4.79}, {"member": "CO", "note": "1s of C in CO, bonded to O, and to Ru of the surface; counted from free CO's C bonded to O; its sort is unchecked against measurements", "r²SCAN": -5.97, "RPBE": -6.04, "PBEsol": -5.9}], "agreement": {"margin": 0.1, "all methods": {"on_each_member's_sign": {"agree": 2, "disagree": 0}, "on_each_pair's_order": {"agree": 1, "disagree": 0}}, "RPBE against r²SCAN": {"on_each_member's_sign": {"agree": 2, "disagree": 0}, "on_each_pair's_order": {"agree": 1, "disagree": 0}, "mean_difference": -0.11, "mean_absolute_difference_as_percent_of_the_mean_size": 2.0, "mean_absolute_difference_in_changes_between_members_as_percent_of_their_mean_size": 7.0}, "PBEsol against r²SCAN": {"on_each_member's_sign": {"agree": 2, "disagree": 0}, "on_each_pair's_order": {"agree": 1, "disagree": 0}, "mean_difference": 0.055, "mean_absolute_difference_as_percent_of_the_mean_size": 1.0, "mean_absolute_difference_in_changes_between_members_as_percent_of_their_mean_size": 2.6}}}, {"quantity": "O 1s binding energy from the Fermi level, in eV", "methods_and_checks": ["Plane-wave PAW DFT in VASP 6.6.1, as the difference of total energies with and without a core hole, corrected on a surface for the hole's periodic images. Each functional takes the same structure, which r²SCAN+rVV10 in our DFT code relaxed, mostly from a learned potential's proposal. Each element's binding energies are tied to one measured line, so the functionals' agreement on their size shows little, and it's their changes between members that test them. The runs have a frozen core, and on our test molecules r²SCAN's 2p shifts of Al, Si, P and S were on average 6 to 7% larger than all-electron PySCF's, by up to 0.6 eV, and some metals' were off by as large a share or more. A small shift whose initial- and final-state parts nearly cancel can be off by a larger one. A member with unlike atoms of an element gives the sort that its note names. Unless the quantity names an element, that atom can be of another element from one member to the next, as the one that binds comes first. Outside metals each face has its own zero, its vacuum level, so a change of binding energy between faces includes that of their potentials, and spectra wouldn't show it as it stands. Members can differ in their site and coverage, and their own records have the known errors."], "members": [{"member": "CO", "note": "1s of O in CO, bonded to C; its sort is unchecked against measurements", "r²SCAN": 531.74, "RPBE": 531.74, "PBEsol": 531.82}, {"member": "NO", "note": "1s of O in NO, bonded to N; its sort is unchecked against measurements", "r²SCAN": 532.21, "RPBE": 532.24, "PBEsol": 532.35}, {"member": "O2", "note": "1s of O in O2, bonded to O, and to Ru of the surface; its sort is unchecked against measurements", "r²SCAN": 530.84, "RPBE": 530.96, "PBEsol": 531.15}], "agreement": {"margin": 0.1, "all methods": {"on_each_member's_sign": {"agree": 3, "disagree": 0}, "on_each_pair's_order": {"agree": 3, "disagree": 0}}, "RPBE against r²SCAN": {"on_each_member's_sign": {"agree": 3, "disagree": 0}, "on_each_pair's_order": {"agree": 3, "disagree": 0}, "mean_difference": 0.05, "mean_absolute_difference_as_percent_of_the_mean_size": 0.0, "mean_absolute_difference_in_changes_between_members_as_percent_of_their_mean_size": 8.8}, "PBEsol against r²SCAN": {"on_each_member's_sign": {"agree": 3, "disagree": 0}, "on_each_pair's_order": {"agree": 3, "disagree": 0}, "mean_difference": 0.177, "mean_absolute_difference_as_percent_of_the_mean_size": 0.0, "mean_absolute_difference_in_changes_between_members_as_percent_of_their_mean_size": 16.8}}}]}